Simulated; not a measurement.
{"formula": "Co20Al3B6", "space_group": "Fm-3m", "property": "pair of antisites", "of": {"defect": "Al and Co on each other's sites", "charge": 0}, "method": {"name": "r²SCAN supercell, relaxed in a fixed cell", "program": "dft", "known_error": "It wasn't checked against measurement; in seven tests a larger cell changed it by up to 0.34 eV, and may change it by more where the two atoms aren't neighbours or leave their sites."}, "notes": ["Those differ slightly, which adds to the error of any difference between the runs, and can by itself fail a check.", "Two nearby atoms of unlike elements, from among Al, B and Co, were exchanged in a ferromagnetic supercell of 116 atoms that repeats every 10.4 Å, and all atoms were relaxed in the fixed cell.", "An element's sites are numbered in the order in which the structure lists them.", "The remaining notes are on the crystal's structure and ground state.", "r²SCAN puts the magnetic metals Cr, Fe and Co too low in energy beside many of their compounds, so one that has been made can seem unstable, most of all where that element is among its competing phases.", "r²SCAN can give a metal moments that are too large, or that the real one lacks, and can choose the wrong order."], "structure": {"cell": {"a": 10.398}, "sites": [["Co", "32f", 0.3824, 0.3824, 0.3824], ["Co", "48h", 0, 0.1719, 0.1719], ["Al", "4a", 0, 0, 0], ["Al", "8c", 0.25, 0.25, 0.25], ["B", "24e", 0.2757, 0, 0]], "relaxed_in": "r²SCAN", "starting_structure": "a calculated one from the Materials Project"}, "values": {"energy_to_exchange_two_nearby_atoms_eV": 0.3}, "ground_state": {"method": "r²SCAN", "program": "dft", "energy_above_hull_meV_per_atom": 34, "magnetic_order": "ferromagnetic"}, "notes_on_the_results": {"notes": ["The cheapest pair that stays exchanged is Al1–Co2 (2.53 Å), whose exchange takes 0.30 eV.", "The mean distance to the atoms that were nearest to each site goes from 2.53 to 2.51 Å with Co on Al1's site (1 Al and 11 Co) and from 2.16 to 2.25 Å with Al on Co2's site (1 Co and 2 B).", "The exchanged atoms' moments: Co +2.0 μB, against +1.5 on its own site. Each is counted in a sphere whose size follows the atom's shortest bond, so part of a change can come from that. It changes the crystal's net moment by +1.96 μB.", "A learned potential (PET-OMat) gave DFT its first guesses, and found no other low minimum by pushing the atoms around this pair, leaving aside any in which it goes back. Also relaxed: Al2–Co2 (2.84 Å), 0.18 eV higher; Al2–Co1 (2.38 Å), 0.18 eV higher; Al1–Co1 (4.34 Å), 0.46 eV higher; B–Co1 (3.95 Å) from a pushed guess, 3.62 eV higher; B–Co1 (4.47 Å), 3.73 eV higher; B–Co1 (3.95 Å) from its first guess, 3.75 eV higher. Part of that comparison is only on the relaxation's coarser k-points. The calculation didn't finish for a start with other spins, which might be lower. B–Co1 (2.05 Å) doesn't count, since on relaxing one of the two atoms goes back to its own site. Further pairs were relaxed only with that potential, which puts Al2–B (3.69 Å), B–Co2 (2.09 Å) and Al1–B (2.87 Å) higher, though it can misrank them."]}, "run_times": {"this_property": ["Choice of a supercell, 2 runs: 1 to 2 s each on 16 vCPUs (AMD EPYC).", "The learned potential PET-OMat, relaxations of a supercell with an antisite pair, 2 runs (116 atoms): 55 s (8 defect positions) and 64 s (2 defect positions) on 16 vCPUs (AMD EPYC).", "r²SCAN relaxation in a fixed cell, 4 runs (116 atoms, 3×3×3 k-mesh, spin-polarised): from 3.4 min (4 steps) to 24 min (12 steps) on 16 vCPUs, summing to 50 min.", "r²SCAN relaxation in a fixed cell, 4 runs (116 atoms, 3×3×3 k-mesh, spin-polarised): from 11 s (4 steps) to 25 s (8 steps) on one H100 GPU, summing to 64 s.", "r²SCAN single point, 4 runs (spin-polarised): from 34 s (29 atoms, 8×8×8 k-mesh) to 7.6 min (116 atoms, 3×3×3 k-mesh) on 16 vCPUs (AMD EPYC), summing to 19 min.", "r²SCAN single point (29 atoms, 108 k-points, spin-polarised): 47 s on 4 vCPUs (Intel Xeon).", "r²SCAN single point, 3 runs (116 atoms, 128 k-points, spin-polarised): 24 to 43 s each on one H100 GPU, summing to 96 s.", "r²SCAN single point (116 atoms, 128 k-points, spin-polarised): 14 min on 32 vCPUs (AMD EPYC).", "r²SCAN single point, with its SCF unconverged, 3 runs (116 atoms, 3×3×3 k-mesh, spin-polarised): 32 min to 7.2 h each on 16 vCPUs (AMD EPYC), summing to 11 h.", "r²SCAN single point (116 atoms, 3×3×3 k-mesh, spin-polarised): 78 min on 32 vCPUs (Intel Xeon).", "r²SCAN single point (116 atoms, 3×3×3 k-mesh, spin-polarised): 7.5 min on one H100 GPU.", "r²SCAN single point, 2 runs (116 atoms, 3×3×3 k-mesh, spin-polarised): 30 min to 1.9 h each on 16 vCPUs (AMD EPYC).", "r²SCAN relaxation in a fixed cell, 2 runs (116 atoms, 3×3×3 k-mesh, spin-polarised): 6.9 h (7 steps) and 9.3 h (4 steps) on 16 vCPUs (Intel Xeon).", "r²SCAN single point, out of memory (116 atoms, 3×3×3 k-mesh, spin-polarised): 8 s on 32 vCPUs (AMD EPYC).", "Together these used 537 vCPU-hours and 10 min of an H100.", "Its runs, timed or not, include those on the perfect crystal."]}}